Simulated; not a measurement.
{"formula": "KBiP2S7", "space_group": "P2_1/c", "property": "orbital make-up of the electronic states", "method": {"name": "r²SCAN+rVV10, with Löwdin's projections of the states", "program": "our DFT code", "known_error": "In our tests on 61 crystals, our DFT code and VASP agreed within 0.05 eV on a centre and 1 point on a share nine times in ten, but another choice of orbitals often changes a share by 10 to 60% of itself, and typically moves a centre by 0.1 eV, or by 0.3 for an early metal's d and 0.7 for a metal's p."}, "notes": ["Our DFT code projects the states on free atoms' orbitals, made orthogonal by Löwdin's method, and our own script averages over energy, so counts and shares are approximate.", "A shell's centre is the mean energy of the middle 80% of its filled states, over all its element's atoms, and its marks are the means around their 10% and 90% points. Its count includes its share of the bonds, so a formally empty shell has one too.", "Energies are from the valence-band top, and states are counted down to −17 eV. A shell may have gaps between its marks, so its centre is a mean and needn't be a level. Weight in a distant band can pull a mark far out, and the centre too.", "The shares of the highest filled and the lowest empty state are means over any states that are degenerate with them. Those within 0.3 eV can differ, since a flatter band nearby can outweigh that state.", "The rest of the states lies in shells that aren't named, such as most elements' outer s, or in no orbital, as between the atoms. Most metals' empty p shells aren't projected on, so their neighbours' counts and shares take in part of that weight.", "These states are calculated without spin–orbit coupling, which would split Bi 6p.", "The remaining notes are on the crystal's structure and ground state.", "Without spin–orbit coupling, the gap in r²SCAN+rVV10 of a compound of Pb, Bi or Po can be far wider than the real one, as it is in PbTe and Bi₂Te₃.", "With spin–orbit coupling a gap in r²SCAN+rVV10 is usually too narrow, so it needn't be nearer the real one than the gap without."], "caution": "The crystal's structure or ground state is in some doubt; see the notes after the results.", "values": {"filled_shells": {"K 3p": {"electrons_per_atom": 6.0, "centre_eV": -12.71, "lower_mark_eV": -12.9, "upper_mark_eV": -12.4}, "Bi 6s": {"electrons_per_atom": 2.0, "centre_eV": -9.53, "lower_mark_eV": -12.3, "upper_mark_eV": -2.7}, "Bi 6p": {"electrons_per_atom": 2.1, "centre_eV": null, "lower_mark_eV": null, "upper_mark_eV": -1.7}, "P 3p": {"electrons_per_atom": 2.8, "centre_eV": null, "lower_mark_eV": null, "upper_mark_eV": -3.5}, "S 3p": {"electrons_per_atom": 4.6, "centre_eV": -2.14, "lower_mark_eV": -6.1, "upper_mark_eV": -0.3}}, "shares_within_0.3_eV_of_the_valence_band_top_percent": {"S 3p": 96, "Bi 6s": 1, "P 3p": 1, "Bi 6p": 1, "the rest": 2}, "shares_within_0.3_eV_of_the_conduction_band_bottom_percent": {"Bi 6p": 48, "S 3p": 30, "P 3p": 6, "the rest": 17}, "shares_of_the_highest_filled_state_percent": {"S 3p": 95, "Bi 6s": 1, "P 3p": 1, "the rest": 3}, "shares_of_the_lowest_empty_state_percent": {"Bi 6p": 46, "S 3p": 28, "P 3p": 7, "the rest": 19}}, "structure": {"cell": {"a": 9.507, "b": 12.283, "c": 9.115, "beta": 90.35}, "sites": [["K", "4e", 0.1151, 0.1911, 0.1267], ["Bi", "4e", 0.3426, 0.639, 0.6204], ["P", "4e", 0.2203, 0.6028, 0.9805], ["P", "4e", 0.319, 0.0372, 0.8008], ["S", "4e", 0.1149, 0.7072, 0.1113], ["S", "4e", 0.1218, 0.5532, 0.7943], ["S", "4e", 0.1651, 0.5295, 0.4263], ["S", "4e", 0.2477, 0.0523, 0.5799], ["S", "4e", 0.3469, 0.1955, 0.8509], ["S", "4e", 0.4067, 0.6728, 0.9293], ["S", "4e", 0.4956, 0.5549, 0.3135]], "relaxed_in": "r²SCAN+rVV10", "starting_structure": "a calculated one from the Materials Project"}, "ground_state": {"method": "r²SCAN+rVV10", "program": "our DFT code", "energy_above_hull_meV_per_atom": 0, "magnetic_order": "none"}, "notes_on_the_results": {"notes": ["Part of Bi 6p lies far down, among the s bands, which pull its lower mark down to −11.1 eV, and can pull its centre too, which comes out at −3.80 eV, so neither is given as a value.", "Part of P 3p lies far down, among the s bands, which pull its lower mark down to −13.0 eV, and can pull its centre too, which comes out at −7.43 eV, so neither is given as a value.", "The highest energy at which K 3p holds most of the states is −12.64 eV, with no empty range between that and the next filled states.", "The remaining notes are on the crystal's structure and ground state.", "The ground state's band edges weren't searched for again with spin–orbit coupling, so its gap with that may be too wide."]}, "run_times": {"this_property": ["Our DFT code, r²SCAN+rVV10 single point with density of states (44 atoms, 3×3×3 k-mesh, 180-point k-mesh for the density of states): 2.6 min on 16 vCPUs (AMD EPYC)."]}}